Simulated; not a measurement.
{"formula": "BaMgHgF6", "space_group": "Imma", "property": "electric field gradients and quadrupole couplings", "method": {"name": "r²SCAN", "program": "dft", "known_error": "These runs use's own PAW data, which differ from the ground state's."}, "notes": ["The gradients are for atoms at rest. Vzz is the tensor's principal value of largest size. A coupling is the size of eQVzz/h, for the isotope's tabulated quadrupole moment Q (Stone, IAEA, INDC(NDS)-0833, 2021). A site's number counts its element's sites in the structure's order.", "Spin–orbit coupling is left out, which can move the gradients at and beside Hg. In our tests it moved some heavy elements' by next to nothing, and Bi's in Bi₂Se₃ by over half.", "We haven't compared a gradient at Hg with measurement, so the known error doesn't cover it.", "The remaining notes are on the crystal's structure and ground state.", "The gap of a halide in r²SCAN is typically 25 to 35% too narrow, by our tests.", "With spin–orbit coupling a gap in r²SCAN is usually too narrow, so it needn't be nearer the real one than the gap without."], "values": {"sites": {"Ba": {"Vzz_1e21_V_per_m2": -14.9, "asymmetry": 0.21, "isotope": "137Ba", "quadrupole_coupling_size_MHz": 84.9, "highest_NQR_line_MHz": 42.8}, "Mg": {"Vzz_1e21_V_per_m2": 0.91, "asymmetry": 0.44, "isotope": "25Mg", "quadrupole_coupling_size_MHz": 4.37, "highest_NQR_line_MHz": 1.27}, "Hg": {"Vzz_1e21_V_per_m2": -10.1, "asymmetry": 0.53, "Vzz_axis": "towards a neighbouring F", "isotope": "201Hg", "quadrupole_coupling_size_MHz": 94.9, "highest_NQR_line_MHz": 49.6}, "F1": {"Vzz_1e21_V_per_m2": 1.95, "asymmetry": 0.15}, "F2": {"Vzz_1e21_V_per_m2": -7.36, "asymmetry": 0.5}, "F3": {"Vzz_1e21_V_per_m2": 2.86, "asymmetry": 0.62}}}, "structure": {"cell": {"a": 7.155, "b": 7.239, "c": 10.155}, "sites": [["Ba", "4e", 0, 0.25, 0.5813], ["Mg", "4c", 0.25, 0.25, 0.25], ["Hg", "4a", 0, 0, 0], ["F", "4e", 0, 0.25, 0.1712], ["F", "4e", 0, 0.25, 0.8651], ["F", "16j", 0.1985, 0.0595, 0.3825]], "relaxed_in": "r²SCAN", "starting_structure": "a calculated one from the Alexandria database"}, "ground_state": {"method": "r²SCAN", "program": "dft", "energy_above_hull_meV_per_atom": 38, "magnetic_order": "none"}, "run_times": {"this_property": ["r²SCAN single point with electric field gradients (18 atoms, 144 k-points): 16 s on 4 vCPUs (Intel Xeon)."]}}